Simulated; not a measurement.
{"property": "core-level binding energies and their shifts (XPS)", "surface": "hydroxylated monoclinic ZrO₂(-111), with 4.5 bridging OH per nm²", "species": "MeSH (methanethiol), adsorbed whole. Its S is bonded to 1 Zr of the surface. It donates 1 hydrogen bond.", "structure_from": "r²SCAN+rVV10 in our DFT code relaxed it, after a search with a learned potential. It's the lowest structure found in which the adsorbate stays whole, but the search also met a lower product of a reaction. In that functional it lies at -0.88 eV from the clean slab and the free adsorbate.", "series": ["Core levels after adsorption of H2S and the thiols, RSH, on hydroxylated monoclinic ZrO₂(-111), with 4.5 bridging OH per nm², changing the group R", "Core levels after adsorption of MeSH on hydroxylated crystalline oxides, changing the oxide"], "slab": "The slab was cut from the bulk crystal, with 3 trilayers, of which the lowest is held. Water was split on it, at places that were sought with the learned potential PET-MAD and ranked in r²SCAN+rVV10. Its back has the same ending, which is held too. Here its cell has 16 H, 78 O, 36 Zr, C and S in all, on 1.33 nm², which makes 0.75 of the added species per nm². Every OH bridges two Zr, whereas half of those on the like face of HfO₂ are terminal, so the two differ in their sites as well as their cation.", "definition": "A binding energy is the energy that takes one electron out of that atom's core shell, with the other electrons relaxed and the nuclei held, as in the main line of an X-ray photoelectron spectrum (XPS). It counts from the clean face's vacuum level, with the substrate's own lines held where they are on the clean face, as spectra are aligned in practice. A measured spectrum counts from the sample's Fermi level, and so lies several eV lower, so it's the distances between the lines here, the substrate's included, that compare with one. A shift is this line less the other, so that a positive one is a higher binding energy. Its initial-state part is the change in the depth of the shell's Kohn–Sham level without a hole, and its final-state part is the rest, which is negative where the hole is better screened. Satellites, multiplets and vibrations are left out.", "method": "Plane-wave PAW DFT in VASP 6.6.1, in r²SCAN, HSE06 and PBEsol, all on that one structure, with a cutoff of 450 eV, real-space projectors, Gaussian smearing of 0.05 eV, the Γ point, and the Coulomb kernel cut off across the vacuum. The PAW files are H, O, Zr_sv, C and S_GW. Each energy is the difference of two self-consistent total energies, with and without the hole (ΔSCF). The hole is spherical and has no spin, and the rest of the core is frozen. The runs have no spin. The electron leaves the slab. Our own classical correction turns the thin slab, with a hole in every cell, into a thick solid with one hole. It treats the hole as a charge in a layered dielectric (after Komsa and Pasquarello, Phys. Rev. Lett. 110, 095505, 2013), whose permittivity is the slab's own answer to a field in r²SCAN. With a hole the bands' fillings are held, with few or no empty bands, so VASP's warnings of too few bands and of their order are expected. The energy is minimised until a step gains under 3 meV, or for at most 16 steps (twice, if those still gain over 30), in PBEsol from the ground state's orbitals, and then in each other functional from the last one's. That aims at the state which grows out of the ground state, though where the hole pulls an empty level down, electrons can drift into it. Charges are Bader's, from critic2, and count the hole's own. They're only a rough guide to a shift, since a hole makes its atom's basin swell, and the border between two atoms of one element moves easily. So a species' gain of Bader electrons overstates what the hole draws from the slab, most of all where its atom is bonded to the surface. A bond here is a distance within about 0.4 Å of the sum of two covalent radii.", "scale": "The calculation gives only differences, so each functional is made to match one measured line of each element, which no shift depends on: S 2p3/2 at 170.2 eV in H2S gas (as given by Jolly, 1980); C 1s at 290.84 eV in CH4 gas (as given by Wang and Chong, 2025); Zr 3d5/2 at 178.8 eV from the Fermi level in zirconium (as given by the X-Ray Data Booklet), with HSE06 made to match r²SCAN on ZrCl4 gas instead; O 1s at 539.9 eV in H2O gas (as given by Ozaki et al., 2016). ", "known_errors": "Our lab check was on OH, water and small molecules on oxides, half of them on TiO₂. r²SCAN missed 14 measured shifts between two lines of one element in one sample by 0.30 eV on average, or 11% of their mean size (HSE06 by 0.31 eV and PBEsol by 0.29 eV), and by 1.1 at most, and had the right sign in 14 of the 14 of 0.2 eV or more. It missed 4 distances between lines of unlike elements by 0.34 eV on average, or 0.16% (HSE06 by 0.26 eV and PBEsol by 0.53 eV), and by 0.5 at most. That met our own marks. It had no case like this one, with such a species on this sort of substrate, so these values' errors may be larger. A transition metal's own line in a compound is less sure: r²SCAN missed 6 measured shifts of Ti, Cr, Fe and Co between gases by 0.45 eV on average, or 18% (HSE06 by 0.30 eV). The scale of Zr is set in a metallic crystal, and carries over to other materials less well. On such scales r²SCAN's binding energies of gases were off from measurements by -0.1 to +0.1 eV for Sn, -1.2 to -0.3 eV for Ti, -1.1 to -0.3 eV for Cr, +0.3 to +0.4 eV for Fe and +0.2 to +0.9 eV for Co (at most 0.3%), and no other element was tested. A distance between such a line and another element's has that error too, and shifts between like compounds should be surer. On the molecules by which we chose the PAW files, r²SCAN's shifts differed on average from those of all-electron PySCF, whose whole core relaxes, by 0.29 eV for S (6%; 6 molecules; 0.05 eV in the final-state part alone), 0.05 eV for C (1%; 10 molecules; 0.03 eV in the final-state part alone), 0.05 eV for Zr (2%; 4 molecules; 0.05 eV in the final-state part alone) and 0.03 eV for O (2%; 8 molecules; 0.05 eV in the final-state part alone). In tests on a few insulators and semiconductors, a line moved by 0.03 eV on average and 0.16 at most with the holes twice as far apart, at the same coverage (21 holes, in PBEsol); by 0.03 eV on average and 0.10 at most with a thicker slab (9 holes, in PBEsol); by 0.01 eV on average and 0.08 at most with a finer k-mesh (15 holes, in PBEsol); by 0.03 eV on average and 0.13 at most with a cutoff of 600 eV and exact projectors (9 holes, in r²SCAN). Between our thin slabs of one compound, the distance of the substrate's own lines from each other varies by up to about 0.4 eV (0.7 in SrTiO₃). No shift of a surface species from a free molecule was checked against measurements, and such a one also has the error of the face's vacuum level. The lines are for this coverage, and include the field of the species in the other cells. In three PBEsol tests outside metals, a quarter of the coverage moved a line by 0.14 to 0.37 eV, or 14 to 27% of the species' change to the vacuum level. A line also depends on its structure: bonds 0.02 Å shorter moved one molecule's Hf 4f by 0.22 eV.", "substrate": {"about": "Its own lines are of a hole on one atom near the clean slab's middle, which is only 5 Å under its outermost atoms, moved by their initial-state shifts to the mean of that element's atoms there.", "binding_energy_eV": {"Zr 3d5/2": {"r²SCAN": 186.1, "HSE06": 186.12, "PBEsol": 185.78}, "O 1s": {"r²SCAN": 534.66, "HSE06": 534.63, "PBEsol": 534.83}}, "standard_deviation_of_those_atoms'_levels_in_r²SCAN_eV": {"Zr": 0.05, "O": 0.22}, "electronic_permittivity_in_the_slab's_middle_in_r²SCAN": 4.9, "change_of_the_vacuum_level_from_the_clean_face's_in_r²SCAN_eV": -0.26}, "lines": [{"line": "S 2p3/2", "atom": "S1", "which_is": "S in MeSH, bonded to H and C, and to Zr of the surface", "atoms_like_it_with_itself": 1, "bond_lengths_ang": {"H": [1.35], "C": [1.81], "surface Zr": [2.85]}, "hydrogen_bonds": ["donated to O, 2.20 Å from the H"], "height_over_the_clean_face's_outermost_heavy_atom_ang": 1.2, "binding_energy_eV": {"r²SCAN": 168.53, "HSE06": 168.6, "PBEsol": 168.49}, "shifts": [{"from": "free MeSH's S bonded to H and C", "eV": {"r²SCAN": -0.93, "HSE06": -0.88, "PBEsol": -1.01}, "initial-state_part_in_r²SCAN_eV": 0.71, "final-state_part_in_r²SCAN_eV": -1.64}], "in_r²SCAN": {"bader_charge_without_and_with_the_hole_e": [-0.07, -0.08], "species'_gain_of_bader_electrons_with_the_hole": 0.18, "correction_for_the_hole's_images_already_included_eV": 2.61}}, {"line": "C 1s", "atom": "C2", "which_is": "C in MeSH, bonded to 3 H and S", "atoms_like_it_with_itself": 1, "bond_lengths_ang": {"H": [1.09, 1.09, 1.09], "S": [1.81]}, "height_over_the_clean_face's_outermost_heavy_atom_ang": 2.0, "binding_energy_eV": {"r²SCAN": 290.54, "HSE06": 290.59, "PBEsol": 290.46}, "shifts": [{"from": "free MeSH's C bonded to 3 H and S", "eV": {"r²SCAN": -1.06, "HSE06": -1.0, "PBEsol": -1.15}, "initial-state_part_in_r²SCAN_eV": 0.34, "final-state_part_in_r²SCAN_eV": -1.4}], "in_r²SCAN": {"bader_charge_without_and_with_the_hole_e": [-0.09, -1.13], "species'_gain_of_bader_electrons_with_the_hole": 0.15, "correction_for_the_hole's_images_already_included_eV": 2.71}}, {"line": "Zr 3d5/2", "atom": "Zr3", "which_is": "surface Zr bonded to 6 O, and to S of the species", "atoms_like_it_with_itself": 1, "bond_lengths_ang": {"O": [2.03, 2.05, 2.1, 2.11, 2.23, 2.33], "species S": [2.85]}, "height_over_the_clean_face's_outermost_heavy_atom_ang": -1.6, "binding_energy_eV": {"r²SCAN": 185.83, "HSE06": 185.83, "PBEsol": 185.52}, "shifts": [{"from": "the substrate's own line", "eV": {"r²SCAN": -0.28, "HSE06": -0.29, "PBEsol": -0.26}, "initial-state_part_in_r²SCAN_eV": -0.34, "final-state_part_in_r²SCAN_eV": 0.06}], "in_r²SCAN": {"bader_charge_without_and_with_the_hole_e": [2.62, 2.66], "correction_for_the_hole's_images_already_included_eV": 2.24}}], "agreement_of_the_functionals": {"shifts_whose_sign_they_agree_on": 3, "shifts_whose_sign_they_disagree_on": 0, "their_mean_span": "0.10 eV, or 13% of the shifts' mean size"}, "clean_face's_top_atoms'_binding_energies_in_r²SCAN_eV": ["Zr bonded to 7 O, 1.2 Å deep: 186.55", "Zr bonded to 6 O, 1.7 Å deep: 185.88", "Zr bonded to 7 O, 2.0 Å deep: 186.24"], "structure": {"about": "In Å, with z along the outward normal. The atoms with lines are numbered, and the rest of the species and the slab's nearest atoms follow.", "cell_ang": [[11.97, 0.0, 0.0], [-4.981, 11.115, 0.0], [0.0, 0.0, 24.0]], "atoms": ["S1 0.00 0.00 0.00", "C2 1.02 -1.27 0.80", "Zr3 -0.20 -0.51 -2.80", "H 1.26 -0.98 1.82", "H 0.41 -2.17 0.82", "H 1.92 -1.46 0.22", "H 0.94 0.95 -0.21", "O -0.25 -0.90 -4.79", "O -0.60 1.49 -2.54", "O 1.80 0.11 -3.00", "O -1.47 -2.06 -2.14", "O 1.90 2.48 -1.46", "O 1.07 -2.30 -2.39", "O -2.35 -0.03 -3.53", "H 3.42 0.16 -0.85", "O 3.85 -0.63 -1.21", "H 2.41 3.14 -0.98", "H 1.77 -4.26 -1.00", "Zr 2.97 -1.69 -2.94", "Zr -2.00 0.08 -5.64", "Zr -3.27 -2.01 -3.22", "Zr -0.49 -3.95 -2.47", "Zr 0.17 3.49 -2.49", "Zr -2.68 2.02 -2.93", "O -1.77 3.06 -1.22"]}, "run_times": ["the ground state of a slab in VASP, in PBEsol and then r²SCAN and then HSE06, with its answer to a field (132 atoms): 2,883 s on 16 vCPUs (AMD EPYC).", "a core hole of a slab in VASP, in PBEsol and then r²SCAN and then HSE06, 3 runs (132 atoms): 1,676 to 2,520 s each on 16 vCPUs (AMD EPYC)."]}